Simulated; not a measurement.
{"formula": "K4Au2IBr", "space_group": "P2/m", "property": "Mössbauer parameters", "of": {"nucleus": "197Au"}, "method": {"name": "r²SCAN+rVV10", "program": "dft", "known_error": "Those of linear gold(I) were 11 to 38% too small, and those of square-planar gold(III) up to 1.9 mm/s off, most of all where the measured one is near zero."}, "notes": ["Spin–orbit coupling is left out, which can move the gradients at and beside Au and I. In our tests it moved some heavy elements' by next to nothing, and Bi's in Bi₂Se₃ by over half.", "The line was fitted to shifts from −1.47 to +2.45 mm/s, so one outside that range may be further off.", "The remaining notes are on the crystal's structure and ground state.", "In our tests on compounds of Rh, Ir, Pd, Pt or Au with oxygen or a halogen, the gap in r²SCAN+rVV10 was typically 30 to 50% narrower than HSE06's, which may itself be too wide."], "values": {"sites": {"Au1": {"isomer_shift_mm_per_s": null, "quadrupole_splitting_mm_per_s": 0.14, "Vzz_1e21_V_per_m2": 1.31, "asymmetry": 0.22, "Vzz_axis": "at 53° to its shortest bond (to K)"}, "Au2": {"isomer_shift_mm_per_s": null, "quadrupole_splitting_mm_per_s": -0.13, "Vzz_1e21_V_per_m2": -1.24, "asymmetry": 0.08, "Vzz_axis": "at 55° to its shortest bond (to K)"}}}, "structure": {"cell": {"a": 8.166, "b": 4.712, "c": 8.226, "beta": 109.3}, "sites": [["K", "2m", 0.2618, 0, 0.7578], ["K", "2n", 0.2585, 0.5, 0.2488], ["Au", "1a", 0, 0, 0], ["Au", "1e", 0.5, 0.5, 0], ["I", "1f", 0, 0.5, 0.5], ["Br", "1g", 0.5, 0, 0.5]], "relaxed_in": "r²SCAN+rVV10", "starting_structure": "a calculated one from the Alexandria database"}, "ground_state": {"method": "r²SCAN+rVV10", "program": "dft", "energy_above_hull_meV_per_atom": 78, "magnetic_order": "none"}, "notes_on_the_results": {"notes": ["The parameters are for atoms at rest. Velocities are for the γ ray of 77.3 keV. The splitting has the sign of eQVzz, for the ground level's tabulated quadrupole moment Q of +547 mb (Stone, IAEA, INDC(NDS)-0833, 2021). A site's number counts its element's sites in the structure's order.", "At Au1 the isomer shift comes out as +8.28 mm/s.", "At Au2 the isomer shift comes out as +8.73 mm/s.", "By Löwdin's projections in the DFT code, Au1's d orbitals hold 9.96 electrons, and dxy + dx²−y² − (dxz + dyz)/2 − dz² is 0.00, with z along the axis of Vzz; Au2's d orbitals hold 9.96 electrons, and dxy + dx²−y² − (dxz + dyz)/2 − dz² is 0.00, with z along the axis of Vzz. These counts move charge from anions to cations, so they compare only between sites with like neighbours, and to about 0.03 electron. A positive imbalance makes Vzz more positive, but uneven p orbitals, which aren't counted, often outweigh it.", "The isomer shift is against a source in Pt, from the density at the nucleus by a straight line that is fitted to the measured shifts of 12 sites. It misses those by nearly a fifth of their range, so the shift isn't given as a value."]}, "run_times": {"this_property": ["r²SCAN+rVV10 single point with electric field gradients (8 atoms, 120 k-points): 26 s on 4 vCPUs (Intel Xeon).", "r²SCAN+rVV10 single point (8 atoms, 120 k-points): 45 s on 4 vCPUs (Intel Xeon).", "Together these used 4.7 vCPU-minutes."]}}